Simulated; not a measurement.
{"formula": "Si3H", "space_group": "R-3m", "property": "effective masses", "method": {"name": "r²SCAN+rVV10 without spin–orbit coupling or phonons, as the bare bands' conductivity masses, averaged over each edge's carriers at 300 K", "program": "The DFT code and BoltzTraP2 26.3.1", "known_error": "In our tests against HSE06 with spin–orbit coupling, r²SCAN's mean masses were 8% off for the electrons of 12 semiconductors and 13% off for the holes of nine, which were mostly too light."}, "notes": ["A carrier's mass is the harmonic mean over directions.", "The distance to the next band is the least at one k-point, among the states within 0.1 eV of the edge.", "Values are capped at 50 mₑ. A heavier mass is only rough, and the interpolation's noise can make it far too light.", "Coordinates of k are in the reciprocal axes of the conventional cell."], "caution": "The crystal's structure or ground state is in some doubt; see the notes after the results.", "values": {"electron_mass_mₑ": 0.32, "electron_masses_by_direction_mₑ": {"in the ab plane": 0.21, "along c": 18}, "electron_density_of_states_mass_mₑ": 2.4, "effective_density_of_conduction_states_at_300_K_per_cm3": 9.2e+19, "conduction_bottom_at": "zone-boundary point k = (0, 0.5, 1)", "distance_to_the_next_conduction_band_eV": 0.45, "hole_mass_mₑ": 0.52, "hole_masses_by_direction_mₑ": {"in the ab plane": 0.34, "along c": "over 50"}, "hole_density_of_states_mass_mₑ": 1.9, "effective_density_of_valence_states_at_300_K_per_cm3": 6.5e+19, "valence_top_at": "Γ", "distance_to_the_next_valence_band_eV": 0.0}, "structure": {"cell": {"a": 3.84, "c": 33.631}, "sites": [["Si", "6c", 0, 0, 0.0844], ["Si", "6c", 0, 0, 0.1548], ["Si", "6c", 0, 0, 0.2716], ["H", "6c", 0, 0, 0.3159]], "relaxed_in": "r²SCAN+rVV10", "starting_structure": "a calculated one from the Materials Project"}, "ground_state": {"method": "r²SCAN+rVV10", "program": "dft", "energy_above_hull_meV_per_atom": 37, "magnetic_order": "none"}, "notes_on_the_results": {"notes": ["Holes, whose edge lies at Γ: 0.34 mₑ in the ab plane and 590 along c, with a harmonic mean of 0.52. Their density-of-states mass, with all bands and valleys, is 1.89 mₑ. Two bands meet at the edge, to within 5 meV.", "The remaining notes are on the crystal's structure and ground state.", "At its size, the gap in r²SCAN+rVV10 is typically 20 to 40% too narrow, by our tests, and can be under half the real one."]}, "run_times": {"this_property": ["r²SCAN+rVV10 single point with band energies, 2 runs (8 atoms, 100 k-points): 5 s (bands at 1 k-point) and 9 s (bands at 49 k-points) on 4 vCPUs (Intel Xeon).", "r²SCAN+rVV10 single point with band energies, 5 runs (8 atoms, 100 k-points): from 5 s (bands at 159 k-points) to 12 s (bands at 320 k-points) on 16 vCPUs (Intel Xeon), summing to 39 s.", "BoltzTraP2, band interpolation and Boltzmann transport (8 atoms, 4 bands, 666 irreducible k-points): 30 s on 4 vCPUs (AMD EPYC).", "Together these used 13 vCPU-minutes."]}}